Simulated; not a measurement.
{"formula": "LaScO3", "space_group": "Pnma", "property": "core-level binding energy in X-ray photoemission", "of": {"line": "Sc 2p3/2"}, "method": {"name": "HSE06 without the valence electrons' spin–orbit coupling, with a core electron taken out of one atom in a supercell of 80 atoms, and the valence electrons relaxed (ΔSCF)", "program": "dft", "known_error": "In our tests without moments, this calculation in HSE06 missed 25 measured lines of B to Ti by 0.45 eV on average, mostly on the low side."}, "notes": ["The hole leaves the supercell charged. The DFT code adds 0.44 eV for its periodic images, with the electrons' permittivity of 4.5 to 4.7 that it gives in r²SCAN.", "Counted from the valence band's top, an energy tells as much of that top as of the atom's charge, and a spectrum that is counted from the Fermi level would lie higher.", "The energies are the calculation's own, with no measured line to set their scale. In the supercell, the DFT code's search for a lower state of the electrons was off. Satellites, vibrations and surfaces are left out.", "The remaining notes are on the crystal's structure and ground state.", "The gap in r²SCAN is typically 20 to 30% too narrow, by our tests."], "values": {"binding_energy_from_the_valence_band_top_eV": 397.33, "counted_from": "the valence band's top"}, "structure": {"cell": {"a": 5.796, "b": 8.097, "c": 5.678}, "sites": [["La", "4c", 0.0438, 0.25, 0.4891], ["Sc", "4a", 0, 0, 0], ["O", "4c", 0.4679, 0.25, 0.598], ["O", "8d", 0.2042, 0.5522, 0.7043]], "relaxed_in": "r²SCAN", "starting_structure": "a measured one from the Crystallography Open Database"}, "ground_state": {"method": "r²SCAN", "program": "dft", "energy_above_hull_meV_per_atom": 0, "magnetic_order": "none"}, "notes_on_the_results": {"notes": ["The same calculation in plain r²SCAN gives 400.31 eV. Part of that difference is the core's own, and alike in all of the element's crystals."]}, "run_times": {"this_property": ["HSE06 single point (20 atoms, 16 k-points): 17 s on 16 vCPUs (AMD EPYC).", "r²SCAN DFPT permittivity and Born charges with their ground state (20 atoms, 36 k-points, further k-points of its own for the field's response): 14 s on 16 vCPUs (AMD EPYC).", "pydefect, image-charge correction: 2 s on 4 vCPUs (AMD EPYC).", "HSE06 ΔSCF core-level binding energy from a ground state and a spin-polarised core-hole run (80 atoms, 4 k-points): 35 min on 32 vCPUs (AMD EPYC).", "r²SCAN single point (20 atoms, 16 k-points): 6 s on 4 vCPUs (AMD EPYC).", "r²SCAN ΔSCF core-level binding energy from a ground state and a spin-polarised core-hole run (80 atoms, 4 k-points): 52 s on 16 vCPUs (AMD EPYC).", "Together these used 19 vCPU-hours."]}}